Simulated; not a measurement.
{"film": "amorphous In–Zn oxide (In:Zn = 1:5)", "defect": "one added H", "method": "Plane-wave PAW DFT in VASP 6.6.1, with the potentials In_d, Ga_d_GW, Zn, O and H, at 450 eV, in a periodic amorphous cell of about 72 metal atoms, made self-consistent at the one k-point (¼, ¼, ¼). Each run begins with a rough one in PBEsol, which in a charged cell gives a BRMIX warning, as it starts from neutral atoms. Every run is a single point at a structure that r²SCAN relaxed in our DFT code, in a cell that a learned potential had quenched. A defect's structure is a minimum from a search about one site. It needn't be the lowest there, nor its charge the stable one. The cell has one defect for about 100 O, and a uniform background cancels any charge. Its O are matched to the perfect film's by the least movement, which also names any vacant site, and a distance from the defect is from the nearest of that site and its H. The O K edge is the absorption of X-rays by one O's 1s electron, in the dipole approximation, as the mean of three polarisations. The cell is made self-consistent, without spin, with a whole 1s electron or half of one taken from that O and from the cell, in the meta-GGA r²SCAN or LAK. With that density held, the empty levels are found at four special k-points. A line's energy is its level, plus the cost in total energy of the whole hole in the same functional, plus one constant for each method, which puts crystalline ZnO's highest peak at 537.6 eV, the median of seven published spectra, which span 1.1 eV. Lines are Gaussians, 1 eV wide at half height, and there are no vibrations or excitations of a second electron. Everything is for 528 to 548 eV. The edge is where the cross-section first reaches 0.25 Mb, the mean energy is weighted by it, and a peak is a maximum that stands out by 3% of the highest. An initial-state shift is the depth of r²SCAN's 1s level with no hole, less the mean in the perfect cell. For that, the levels of the half of the atoms that lie furthest from the defect are aligned with the perfect cell's. The O is the hydroxyl's, or at a vacancy the one within 4 Å whose level the vacancy changes most, up or down. It's compared with the O at the same site of the perfect film. A film's spectrum would be the mean over all its O. The initial-state shifts aren't corrected for the charged defect's periodic images or background. In, Ga and Zn count as bonded to O within 2.65, 2.35 and 2.5 Å, and to H within 2.45, 2.2 and 2.25, and H to O within 1.3.", "film's_making": "The film is modelled by 6 cubic, periodic and stoichiometric cells of 150 atoms, with no surface and no hydrogen of their own. A learned potential cooled each from a melt, at 30 K/ps from 1,900 to 700 K, at no pressure. Most compositions were cooled more slowly, but those like this one then tend to crystallise. 2 more of this film's cells were dropped for beginning to crystallise. r²SCAN relaxed the cells to zero pressure, though a cube keeps a shear stress of about 1 GPa, and aged them: it put a vacancy (neutral, and +2) or a proton at each O, or a hydride beside each metal atom, relaxed, undid that and relaxed again, and kept any form that was over 0.04 eV lower with no O–O or metal–metal bond. A wider search can still find lower ones. A sputtered or ALD film isn't made so, and its structure may differ.", "known_errors": "At three sites in r²SCAN with a whole hole, a 3×3×3 mesh in place of the four k-points changed the cross-section by 1% on average, and moved the edge and peaks by at most 0.1 eV, though a faint peak can come or go. No larger cell was tried, and no second code has repeated a spectrum.", "lab_check": "Six measured peaks of crystalline β-Ga₂O₃, In₂O₃ and Mg(OH)₂ were compared with our nearest ones. On the scale that we had fixed beforehand, from the highest peaks of ZnO and MgO, r²SCAN's with a whole hole were 1.0 eV off on average, or 30% of the peaks' spacing, which misses our bar of 15%. That matched different peaks of MgO, so after seeing the spectra we set the scale here on ZnO alone. On it the miss is 0.5 eV (15%) with a whole hole in either functional, which is no fresh test. Half a hole does as well on the oxides, but gives no separate first peak in the hydroxide. The heights weren't checked, and we found no measured spectrum of a film like these or of a defect.", "series": "O K edges: added H atoms in amorphous In–Zn oxide (In:Zn = 1:5)", "cell": {"name": "cell 4, site 115", "atoms_with_no_defect": "In12 Zn60 O78", "side_Å": 12.29, "film's_density_g/cm³": 5.92}, "charge": "+1", "hydrogen_is": "a hydroxyl", "atoms_within_4_Å_of_the_defect_or_described_below,_by_their_numbers_in_this_cell,_xyz_in_Å": "H 150: 0.00 0.00 0.00; O 114: 0.19 -0.96 -0.10; O 104: 0.71 1.77 0.64; O 80: -0.90 0.73 -1.86; In 5: 0.12 -1.12 -2.23; Zn 68: 1.74 -1.37 1.17; Zn 18: -0.88 -2.25 1.07; Zn 54: -0.09 2.52 -1.15; Zn 56: 0.39 1.28 2.49; Zn 53: 2.53 1.39 -0.03; O 120: 1.25 -0.57 2.89; O 115: 3.17 -0.40 0.39; Zn 14: -2.71 1.43 -1.00; O 117: -1.67 -1.28 2.49; O 98: 0.93 -3.13 1.35; O 135: 2.66 1.62 -1.94; O 96: -1.77 3.21 -0.34; O 103: -1.90 -3.22 -0.25; O 72: 2.13 -1.78 -2.59; O 141: -1.46 1.84 3.00; O 77: -3.41 1.51 1.02; Zn 40: -2.06 2.99 1.52", "about_this_form": ["The film doesn't go back once this defect is undone, so its changes include a lasting rearrangement."], "O": "atom 114", "is": "a hydroxyl's O", "neighbours_(and_how_many_O_each_metal_has)": "Zn at 2.04 Å (4 O), Zn at 2.05 Å (4 O), In at 2.14 Å (5 O); H at 0.979 Å", "from_the_defect_Å": 0.98, "in_the_perfect_film": "Zn at 2.02 Å (4 O), Zn at 2.03 Å (4 O), In at 2.10 Å (5 O), In at 2.23 Å (5 O)", "moved_from_there_Å": 1.3, "initial-state_shift_in_r²SCAN_eV": 1.03, "of_which_the_change_from_the_perfect_film_eV": 0.9, "absorption_in_the_perfect_film": {"cross-section_in_Mb_at_every_0.5_eV_from_528_eV": {"r²SCAN, whole hole": "0.00 0.00 0.00 0.00 0.00 0.02 0.07 0.23 0.54 0.88 0.98 0.86 0.77 0.74 0.65 0.54 0.53 0.59 0.65 0.68 0.72 0.76 0.73 0.67 0.61 0.55 0.47 0.43 0.45 0.49 0.49 0.45 0.39 0.33 0.32 0.33 0.35 0.36 0.39 0.39 0.35", "r²SCAN, half a hole": "0.00 0.00 0.00 0.00 0.02 0.06 0.15 0.33 0.60 0.91 1.04 0.91 0.84 0.82 0.73 0.66 0.65 0.69 0.71 0.77 0.86 0.90 0.88 0.84 0.78 0.66 0.57 0.55 0.59 0.62 0.59 0.52 0.45 0.40 0.40 0.40 0.41 0.44 0.45 0.42 0.38", "LAK, whole hole": "0.00 0.00 0.00 0.00 0.01 0.02 0.09 0.27 0.60 0.90 0.95 0.83 0.76 0.70 0.59 0.50 0.51 0.56 0.62 0.65 0.69 0.73 0.71 0.65 0.59 0.53 0.46 0.42 0.44 0.47 0.48 0.44 0.38 0.33 0.32 0.33 0.35 0.36 0.39 0.39 0.35"}, "peaks_in_eV_(and_Mb)": {"r²SCAN, whole hole": "532.9 (0.99), 538.5 (0.76), 542.8 (0.50), 547.3 (0.40)", "r²SCAN, half a hole": "532.9 (1.04), 538.6 (0.90), 542.5 (0.62), 546.9 (0.45)", "LAK, whole hole": "532.8 (0.96), 538.5 (0.73), 542.9 (0.48), 547.2 (0.40)"}, "edge_eV": {"r²SCAN, whole hole": 531.54, "r²SCAN, half a hole": 531.31, "LAK, whole hole": 531.46}, "mean_energy_eV": {"r²SCAN, whole hole": 538.53, "r²SCAN, half a hole": 538.61, "LAK, whole hole": 538.51}}, "absorption_with_the_defect": {"cross-section_in_Mb_at_every_0.5_eV_from_528_eV": {"r²SCAN, whole hole": "0.00 0.00 0.00 0.00 0.00 0.00 0.00 0.00 0.01 0.06 0.13 0.23 0.34 0.48 0.62 0.81 0.96 0.88 0.80 0.96 1.36 1.67 1.53 1.09 0.76 0.61 0.56 0.54 0.54 0.53 0.47 0.43 0.42 0.40 0.37 0.35 0.36 0.37 0.37 0.36 0.33", "r²SCAN, half a hole": "0.00 0.00 0.00 0.00 0.00 0.00 0.00 0.01 0.04 0.10 0.17 0.26 0.35 0.41 0.45 0.55 0.65 0.66 0.64 0.74 0.95 1.31 1.58 1.49 1.25 1.09 0.97 0.91 0.85 0.74 0.64 0.61 0.58 0.52 0.46 0.44 0.45 0.45 0.44 0.41 0.37", "LAK, whole hole": "0.00 0.00 0.00 0.00 0.00 0.00 0.00 0.00 0.01 0.05 0.12 0.21 0.33 0.50 0.66 0.85 0.97 0.86 0.75 0.92 1.34 1.63 1.49 1.08 0.74 0.58 0.54 0.52 0.52 0.51 0.47 0.42 0.41 0.40 0.38 0.36 0.36 0.37 0.37 0.36 0.33"}, "peaks_in_eV_(and_Mb)": {"r²SCAN, whole hole": "536.0 (0.96), 538.6 (1.68)", "r²SCAN, half a hole": "539.1 (1.59)", "LAK, whole hole": "536.0 (0.97), 538.6 (1.64)"}, "edge_eV": {"r²SCAN, whole hole": 533.62, "r²SCAN, half a hole": 533.47, "LAK, whole hole": 533.68}, "mean_energy_eV": {"r²SCAN, whole hole": 539.6, "r²SCAN, half a hole": 540.25, "LAK, whole hole": 539.59}}, "change_from_the_perfect_film_eV": {"edge": {"r²SCAN, whole hole": 2.07, "r²SCAN, half a hole": 2.16, "LAK, whole hole": 2.23}, "mean energy": {"r²SCAN, whole hole": 1.07, "r²SCAN, half a hole": 1.64, "LAK, whole hole": 1.08}}, "run_times": ["r²SCAN ground state, with core levels and field gradients, in VASP, 2 runs (150 to 151 atoms): 316 to 481 s each on 16 vCPUs (AMD EPYC).", "r²SCAN single point with a core hole, and its absorption at that density, in VASP, 2 runs (150 to 151 atoms): 1,218 to 1,517 s each on 16 vCPUs (AMD EPYC, Intel Xeon).", "r²SCAN single point with half a core hole, and its absorption at that density, in VASP, 2 runs (150 to 151 atoms): 975 to 1,875 s each on 16 vCPUs (AMD EPYC).", "LAK single point with a core hole, and its absorption at that density, in VASP, 2 runs (150 to 151 atoms): 1,741 to 1,821 s each on 16 vCPUs (AMD EPYC).", "LAK ground state, with core levels and field gradients, in VASP, 2 runs (150 to 151 atoms): 589 to 732 s each on 16 vCPUs (AMD EPYC)."]}